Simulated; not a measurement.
{"formula": "ScInTeO6", "space_group": "P312", "property": "relaxed structure and formation energy", "method": {"name": "r²SCAN", "program": "dft", "known_error": "On oxides and halides in our tests, it missed measured formation enthalpies by 0.07 eV per atom and volumes by 1% on average. Its competing phases and elements may have used any of our builds. Put on one zero, their energies agreed within 0.13 meV per atom in nine of ten, but about one magnetic run in fifty ended in another state."}, "notes": ["A learned potential took the relaxation's first steps, and DFT finished it. No distortion of lower symmetry was looked for, except any that an order of spins or orbitals brings, so the crystal may be unstable against one.", "The values with spin–orbit coupling rest on a further run, with no atom moved. All the others leave it out.", "The hull is built from a list of measured and predicted phases of these elements, in the same method. Most of those were relaxed by a learned potential and then loosely by DFT, which in a few left the potential's cell as it was.", "In our tests the cohesive energies of 22 transition metals missed by 0.4 eV per atom on average, and a compound carries its elements' errors in proportion.", "Our list of phases has no other structure of this formula, so none was compared.", "The gap in r²SCAN is typically 20 to 30% too narrow, by our tests."], "structure": {"cell": {"a": 5.256, "c": 4.543}, "sites": [["Sc", "1a", 0, 0, 0], ["In", "1d", "1/3", "2/3", 0.5], ["Te", "1f", "2/3", "1/3", 0.5], ["O", "6l", 0.3569, 0.031, 0.7371]], "relaxed_in": "r²SCAN", "before_relaxation": {"source": "a calculated one from the Alexandria database", "space_group": "P312", "cell": {"a": 5.316, "c": 4.598}, "sites": [["Sc", "1a", 0, 0, 0], ["In", "1d", "1/3", "2/3", 0.5], ["Te", "1f", "2/3", "1/3", 0.5], ["O", "6l", 0.356, 0.0306, 0.7378]]}}, "values": {"formation_energy_eV_per_atom": -2.047, "energy_above_hull_meV_per_atom": 92, "cohesive_energy_eV_per_atom": 4.91, "band_gap_eV": 3.38, "gap_is_direct": false, "least_direct_gap_eV": 3.45, "density_g_per_cm3": 5.86, "volume_Å3_per_atom": 12.08, "magnetic_order": "none", "formation_energy_with_spin_orbit_eV_per_atom": -2.038, "band_gap_with_spin_orbit_eV": 3.39, "least_direct_gap_with_spin_orbit_eV": 3.46, "dimensions_of_bonding": 3, "is_polar": false, "nearest_neighbours_Å": {"Te–O": 1.94, "In–O": 2.15, "Sc–O": 2.16}, "neighbours": {"Sc": "6 O at 2.16 Å [ScO₆ octahedron, angles 82 to 93°]", "In": "6 O at 2.15 Å [InO₆ octahedron, angles 79 to 97°]", "Te": "6 O at 1.94 Å [TeO₆ octahedron]", "O": "1 Te at 1.94 Å, 1 In at 2.15 Å and 1 Sc at 2.16 Å"}, "shortest_distances_of_other_pairs_Å": {"Sc–In": 3.79}, "lowest_mixture_of_other_formulas": [{"formula": "In2TeO6", "space_group": "P321", "share_of_atoms": 0.5, "formation_energy_eV_per_atom": -1.581, "structure_is_from": "the Materials Project"}, {"formula": "Sc2TeO6", "space_group": "P321", "share_of_atoms": 0.5, "formation_energy_eV_per_atom": -2.696, "structure_is_from": "the Materials Project"}], "energy_above_that_mixture_meV_per_atom": 92}, "notes_on_the_results": {"notes": ["Through its 6 O, Sc shares corners with 6 In and 6 Te. Through its 6 O, In shares edges with 3 Te, and corners with 6 Sc. Through its 6 O, Te shares edges with 3 In, and corners with 6 Sc.", "The formation energy is relative to hcp Sc (ferromagnetic in r²SCAN, unlike the real metal; the moments lower that metal by about 40 meV per Sc atom), tetragonal In, trigonal Te and O₂ molecules.", "No moments survive from a start with parallel spins.", "The band gap is indirect, from a point near k = (0, 0, 0.41) to Γ. The least direct gap lies at Γ. Here k is in the reciprocal axes of the conventional cell."]}, "run_times": {"relaxation_and_ground_state": ["The learned potential PET-MAD, first guess at the structure, which DFT may not use (9 atoms): 11 s on 4 vCPUs (AMD EPYC).", "r²SCAN single point, 3 runs (9 atoms): from 6 s (80 k-points) to 9 s (392 k-points) on 4 vCPUs (AMD EPYC), summing to 24 s.", "r²SCAN relaxation (9 atoms, 96 k-points, 6 steps): 12 s on 4 vCPUs (AMD EPYC).", "r²SCAN single point with band energies, 2 runs (9 atoms, 96 k-points): 11 s (bands at 42 k-points) and 12 s (bands at 82 k-points) on 4 vCPUs (AMD EPYC).", "r²SCAN+SOC single point with band energies (9 atoms, 80 k-points, bands at 10 k-points): 14 s on 4 vCPUs (AMD EPYC).", "Together these used 5.6 vCPU-minutes."]}}